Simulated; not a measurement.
{"material": "amorphous SiO₂/largely crystalline HfO₂ with an oxide layer of 75% Al and 25% Eu", "family": "dipole layers between amorphous silica and largely crystalline hafnia", "design": {"dopant": "Eu", "codopant": "Al", "share": 75}, "added_cations_1e14_per_cm2": {"Al": 5.44, "Eu": 1.81}, "method": "Learned potentials made this structure. NEP89 quenched the two films, and PET-MAD relaxed them, and then, with every mass set to 25 u, melted the middle of the stack at 5000 K, held it at 3200 K for 4.5 ps, cooled it to 1400 K in 9 ps and then to 100 K, and relaxed it. r²SCAN in VASP at 420 eV (PAW, Γ point, dipole correction) then relaxed it for up to 12 steps, towards 0.12 eV/Å. Atoms tagged 0 stayed where the potentials put them, and those tagged 2 moved as one body. A threshold shift is the vacuum step of a blank, which is the same stack with a layer of HfO₂, less this stack's. The learned potential is poor for open 4f shells, so it melted Y in place of Eu, and only the DFT relaxation tells the two apart. There Eu is trivalent, with its 4f electrons held in the core, so their levels are left out of the gap. Our DFT code has no PAW file of Eu, Gd or Yb with 4f in the core, so VASP calculated these cells. The undoped ones are our DFT code's.", "check_against_measurements": "This method missed its check: for six elements, differences between mean shifts were 0.32 V off, where 0.25 was allowed and predicting no change gives 0.44. That supports a large change's direction, and not its size. The other quantities are unchecked. Measured with Al alone, in other stacks: +40 mV for each 10¹⁴/cm² (Suarez-Segovia et al., IEEE Electron Device Letters), and +0.12 V for 0.56 nm of its oxide (Zheng et al., IEEE Transactions on Electron Devices, 2022). No measured shift was compared for Eu.", "limits": "There is no silicon channel, gate metal or fixed charge, and the layer was put at the interface by hand. The potentials have no explicit long-range electrostatics. PET-MAD's energies favour large dipoles more than r²SCAN's do, so it probably exaggerates differences between layers. The slab's free faces can set its gap. The melt's height is fixed by an assumed volume for each oxide, which the added thickness mostly repeats.", "note": "This is one small glass. Its step scatters from glass to glass by 0.6 to 1.2 V, depending on the layer, so only the mean of many is a prediction. A state's shares are of its weight inside VASP's PAW spheres, and another division would give other shares.", "zero_of_the_shifts": "The blank only adds HfO₂ to HfO₂, which should shift nothing, yet its vacuum step lies 0.26 ± 0.05 V from that of the stack with no layer, for an unknown cause. So the zero of these shifts is unsure by about that much, and those from the blank were mostly more negative than the measured ones.", "threshold_shift_of_all_cells_V": {"mean": 0.061, "standard_error": 0.088, "cells": 125, "mean_from_the_stack_with_no_layer": 0.329}, "r2SCAN": {"vacuum_step_hafnia_less_silica_eV": -2.274, "slab_gap_eV": 3.747, "highest_filled_state_shares": {"O": 0.99, "Si": 0.0, "Hf": 0.0, "Al": 0.0, "Eu": 0.0}, "lowest_empty_state_shares": {"O": 0.14, "Si": 0.0, "Hf": 0.86, "Al": 0.0, "Eu": 0.0}, "threshold_shift_V": 1.276, "largest_force_left_eV_per_angstrom": 0.069, "dopants": {"Al": {"effective_coordination_number": 3.89, "oxygen_bond_angstrom": 1.763, "share_of_its_oxygens_on_Si": 0.35, "share_of_its_oxygens_on_Hf": 0.47}, "Eu": {"effective_coordination_number": 5.42, "oxygen_bond_angstrom": 2.341, "share_of_its_oxygens_on_Si": 0.36, "share_of_its_oxygens_on_Hf": 0.45}}, "Si_O_Si_bridges": 43, "oxygens_on_one_Si": 10, "O_O_bonds": 0}, "structure_from_the_learned_potentials": {"cell_angstrom": [10.5, 10.5, 29.0], "elements": "O O Si Si Si Si O Si O O O Si O O O O O O O O Si Si Si Si O O O O O O O Si O O O O O O Si O Si O O O Si Si Si Si O O Si Si Si O O O Si O O O O O O Si Si Si O O O O O O Hf O O O Hf O Hf O O Hf Hf O Hf O O O O Hf O Hf Hf O O O O O O O O O O O O O O O O Hf O O Hf Hf O Hf O O O O Hf Hf Hf O Hf Hf Hf Hf O O O O O O Hf O O O O Hf Hf O O Hf Al O O O Al O O Al O Eu O Al Al O O O O O Eu Al", "tags": "01000011111001110101001001000010001001101101101111101111101100010011000011211122222122212221112211222121211111121222211212121221121122211211212111111111111111111111", "positions_angstrom": [[1.488, 1.186, 7.116], [3.512, 1.526, 9.869], [5.208, 3.607, 6.46], [2.001, 6.512, 8.681], [0.108, 1.765, 7.81], [2.524, 10.424, 6.89], [9.178, 2.99, 11.226], [9.154, 10.077, 11.918], [3.905, 3.271, 11.788], [3.281, 0.702, 12.306], [10.175, 0.809, 11.986], [10.142, 4.735, 8.11], [2.964, 9.984, 8.408], [8.556, 6.929, 13.051], [4.604, 9.73, 10.54], [0.72, 9.751, 14.43], [0.076, 7.246, 5.316], [6.032, 7.12, 12.4], [6.92, 10.474, 6.328], [5.203, 9.572, 13.224], [5.449, 0.636, 6.662], [6.545, 5.991, 6.601], [4.495, 4.772, 11.936], [3.738, 6.014, 6.325], [5.057, 3.62, 8.076], [6.79, 3.624, 9.797], [7.717, 6.801, 5.845], [5.443, 2.107, 5.983], [2.614, 6.814, 5.492], [1.752, 9.341, 5.958], [2.192, 7.022, 10.216], [5.653, 4.68, 9.139], [9.348, 0.839, 7.301], [1.266, 7.563, 7.684], [7.633, 7.565, 10.444], [9.539, 5.99, 7.289], [3.376, 6.123, 7.91], [3.043, 8.514, 12.317], [8.19, 4.054, 10.475], [9.103, 8.836, 6.431], [4.095, 9.776, 12.103], [0.095, 1.656, 9.415], [10.342, 3.314, 7.33], [9.718, 9.041, 10.754], [5.48, 3.973, 14.607], [9.23, 7.217, 6.245], [3.028, 2.007, 11.336], [9.714, 9.224, 14.734], [4.877, 5.251, 10.412], [9.127, 4.59, 9.303], [10.482, 2.045, 10.989], [4.172, 0.146, 9.287], [2.372, 7.052, 11.849], [5.548, 4.991, 15.954], [7.757, 5.187, 11.494], [1.215, 6.981, 12.952], [7.496, 6.731, 11.865], [7.96, 9.428, 8.525], [1.483, 2.528, 11.37], [7.716, 10.236, 11.116], [6.523, 4.466, 6.034], [3.907, 4.44, 5.897], [3.986, 0.092, 6.142], [8.19, 9.022, 10.069], [1.427, 7.761, 6.068], [8.323, 10.082, 7.099], [5.616, 4.671, 13.14], [3.356, 5.835, 12.323], [5.176, 6.732, 6.134], [1.083, 5.178, 8.721], [6.45, 5.825, 8.252], [5.37, 0.556, 8.282], [7.412, 1.819, 19.557], [3.904, 4.781, 18.407], [7.483, 4.345, 21.862], [2.391, 9.419, 16.498], [6.33, 1.563, 16.434], [7.816, 8.506, 18.725], [7.484, 8.126, 23.24], [0.488, 6.879, 21.659], [3.983, 4.351, 21.871], [5.734, 5.462, 22.145], [3.982, 8.129, 23.246], [7.507, 0.635, 17.868], [5.734, 0.218, 22.153], [0.483, 4.35, 21.871], [9.233, 1.58, 23.633], [7.515, 5.574, 17.965], [2.232, 1.585, 23.641], [3.983, 2.881, 23.264], [5.734, 1.582, 23.631], [0.66, 6.825, 19.506], [7.463, 6.827, 19.54], [2.039, 2.894, 18.937], [2.234, 9.277, 23.677], [2.233, 4.03, 23.684], [5.792, 3.105, 19.793], [0.137, 8.538, 18.567], [9.23, 4.025, 23.682], [0.486, 9.604, 21.861], [3.976, 1.632, 21.678], [5.178, 7.091, 17.841], [2.232, 6.835, 23.624], [3.706, 0.223, 18.181], [7.482, 1.627, 21.676], [9.3, 3.026, 19.385], [4.897, 2.438, 17.53], [5.72, 5.795, 19.993], [9.245, 6.082, 20.046], [5.797, 4.37, 18.17], [7.35, 3.058, 17.716], [3.971, 6.88, 21.66], [9.074, 9.857, 18.138], [0.485, 8.127, 23.246], [5.735, 9.273, 23.672], [2.233, 0.223, 22.158], [7.483, 9.6, 21.854], [2.483, 8.196, 19.804], [6.862, 7.333, 15.155], [3.982, 9.604, 21.861], [1.99, 9.603, 18.508], [0.483, 2.88, 23.265], [4.137, 1.709, 19.468], [9.234, 6.83, 23.613], [0.479, 1.844, 19.596], [9.233, 5.461, 22.145], [2.233, 5.467, 22.15], [3.824, 6.69, 19.334], [5.741, 0.585, 20.026], [5.736, 4.027, 23.683], [5.19, 0.152, 15.812], [2.138, 0.53, 20.067], [5.732, 6.833, 23.611], [0.485, 1.632, 21.678], [7.483, 2.878, 23.261], [2.167, 5.54, 20.073], [9.174, 0.449, 19.955], [9.232, 9.27, 23.671], [0.169, 5.29, 18.174], [9.03, 4.229, 17.699], [9.235, 0.217, 22.154], [2.266, 6.675, 17.84], [7.482, 6.874, 21.657], [2.039, 4.645, 17.801], [5.644, 7.993, 13.834], [2.558, 1.583, 15.885], [9.839, 7.714, 15.26], [9.163, 5.113, 15.485], [3.592, 0.252, 16.405], [0.807, 2.808, 14.241], [8.818, 9.62, 13.444], [5.433, 6.796, 16.131], [10.087, 2.949, 16.576], [0.486, 1.051, 15.735], [1.742, 4.502, 15.808], [8.527, 6.637, 14.745], [0.039, 4.053, 15.225], [6.586, 2.832, 14.928], [4.294, 7.475, 14.941], [9.213, 10.117, 16.039], [0.456, 0.563, 18.002], [4.024, 3.355, 14.544], [2.053, 7.942, 14.709], [2.441, 3.054, 14.92]]}, "structure_after_r2SCAN": {"cell_angstrom": [10.5, 10.5, 29.0], "elements": "O O Si Si Si Si O Si O O O Si O O O O O O O O Si Si Si Si O O O O O O O Si O O O O O O Si O Si O O O Si Si Si Si O O Si Si Si O O O Si O O O O O O Si Si Si O O O O O O Hf O O O Hf O Hf O O Hf Hf O Hf O O O O Hf O Hf Hf O O O O O O O O O O O O O O O O Hf O O Hf Hf O Hf O O O O Hf Hf Hf O Hf Hf Hf Hf O O O O O O Hf O O O O Hf Hf O O Hf Al O O O Al O O Al O Eu O Al Al O O O O O Eu Al", "tags": "01000011111001110101001001000010001001101101101111101111101100010011000011211122222122212221112211222121211111121222211212121221121122211211212111111111111111111111", "positions_angstrom": [[1.488, 1.186, 7.116], [3.514, 1.552, 9.84], [5.208, 3.607, 6.46], [2.001, 6.512, 8.681], [0.108, 1.765, 7.81], [2.524, 10.424, 6.89], [9.161, 3.073, 11.254], [9.05, 10.198, 11.911], [3.856, 3.31, 11.782], [3.163, 0.756, 12.26], [10.108, 0.904, 12.024], [10.142, 4.735, 8.11], [2.964, 9.984, 8.408], [8.454, 7.116, 12.991], [4.59, 9.758, 10.544], [0.507, 9.816, 14.36], [0.076, 7.246, 5.316], [5.932, 7.221, 12.336], [6.92, 10.474, 6.328], [5.136, 9.738, 13.167], [5.449, 0.636, 6.662], [6.545, 5.991, 6.601], [4.391, 4.838, 11.862], [3.738, 6.014, 6.325], [5.057, 3.62, 8.076], [6.766, 3.66, 9.857], [7.717, 6.801, 5.845], [5.443, 2.107, 5.983], [2.614, 6.814, 5.492], [1.752, 9.341, 5.958], [2.119, 7.057, 10.215], [5.653, 4.68, 9.139], [9.348, 0.839, 7.301], [1.266, 7.563, 7.684], [7.55, 7.653, 10.404], [9.539, 5.99, 7.289], [3.376, 6.123, 7.91], [2.99, 8.574, 12.249], [8.176, 4.125, 10.487], [9.103, 8.836, 6.431], [3.997, 9.85, 12.066], [0.038, 1.663, 9.424], [10.342, 3.314, 7.33], [9.647, 9.109, 10.818], [5.329, 4.302, 14.53], [9.23, 7.217, 6.245], [2.988, 2.056, 11.279], [9.491, 9.391, 14.706], [4.802, 5.278, 10.349], [9.106, 4.597, 9.29], [10.442, 2.11, 10.981], [4.172, 0.146, 9.287], [2.284, 7.127, 11.855], [5.458, 5.336, 15.857], [7.756, 5.297, 11.474], [1.145, 7.061, 12.99], [7.404, 6.833, 11.811], [7.96, 9.428, 8.525], [1.45, 2.592, 11.322], [7.658, 10.366, 11.038], [6.523, 4.466, 6.034], [3.907, 4.44, 5.897], [3.986, 0.092, 6.142], [8.147, 9.097, 10.069], [1.427, 7.761, 6.068], [8.323, 10.082, 7.099], [5.556, 4.824, 13.02], [3.239, 5.868, 12.277], [5.176, 6.732, 6.134], [1.083, 5.178, 8.721], [6.45, 5.825, 8.252], [5.37, 0.556, 8.282], [7.142, 2.264, 19.359], [3.632, 5.251, 18.133], [7.181, 4.857, 21.629], [2.128, 9.852, 16.359], [6.061, 1.89, 16.316], [7.554, 8.956, 18.564], [7.182, 8.638, 23.008], [0.186, 7.391, 21.427], [3.681, 4.863, 21.639], [5.432, 5.974, 21.912], [3.68, 8.641, 23.014], [7.259, 1.042, 17.716], [5.432, 0.729, 21.921], [0.181, 4.862, 21.638], [8.931, 2.092, 23.401], [7.264, 5.958, 17.822], [1.93, 2.097, 23.408], [3.681, 3.393, 23.032], [5.432, 2.094, 23.398], [0.334, 7.262, 19.278], [7.148, 7.276, 19.317], [1.767, 3.342, 18.729], [1.932, 9.789, 23.445], [1.931, 4.541, 23.452], [5.512, 3.552, 19.632], [-0.132, 8.983, 18.396], [8.928, 4.537, 23.45], [0.184, 10.116, 21.628], [3.674, 2.144, 21.445], [4.976, 7.546, 17.704], [1.93, 7.347, 23.392], [3.418, 0.671, 18.009], [7.18, 2.139, 21.443], [9.023, 3.457, 19.182], [4.649, 2.827, 17.39], [5.409, 6.24, 19.8], [8.947, 6.581, 19.846], [5.53, 4.769, 18.023], [7.076, 3.457, 17.554], [3.669, 7.392, 21.428], [8.819, 10.285, 17.979], [0.183, 8.639, 23.013], [5.433, 9.785, 23.44], [1.931, 0.735, 21.926], [7.181, 10.112, 21.622], [2.208, 8.613, 19.529], [6.678, 7.63, 15.052], [3.68, 10.116, 21.629], [1.694, 10.079, 18.328], [0.181, 3.392, 23.033], [3.857, 2.158, 19.26], [8.932, 7.342, 23.38], [0.192, 2.299, 19.361], [8.931, 5.973, 21.912], [1.931, 5.979, 21.917], [3.543, 7.134, 19.098], [5.454, 1.042, 19.817], [5.434, 4.539, 23.451], [4.931, 0.506, 15.67], [1.832, 0.994, 19.866], [5.43, 7.345, 23.379], [0.183, 2.144, 21.446], [7.181, 3.39, 23.029], [1.878, 6.013, 19.815], [8.902, 0.918, 19.77], [8.93, 9.782, 23.438], [-0.132, 5.695, 17.991], [8.756, 4.592, 17.458], [8.933, 0.729, 21.922], [1.977, 7.1, 17.502], [7.18, 7.386, 21.425], [1.74, 5.071, 17.605], [5.476, 8.144, 13.71], [2.347, 1.996, 15.663], [9.555, 7.91, 15.322], [8.85, 5.345, 15.348], [3.335, 0.652, 16.232], [0.592, 3.195, 14.029], [8.596, 9.791, 13.421], [5.275, 7.129, 16.037], [9.883, 3.292, 16.413], [0.284, 1.332, 15.413], [1.445, 4.94, 15.604], [8.279, 6.89, 14.67], [-0.22, 4.377, 15.034], [6.388, 3.121, 14.837], [4.114, 7.671, 14.839], [8.98, 10.388, 15.928], [0.173, 0.998, 17.798], [3.804, 3.882, 14.534], [1.81, 7.94, 14.912], [2.211, 3.49, 14.728]]}, "run_times": ["melt and quench of 2 cells with the learned potential PET-MAD, 64 runs (164 atoms): 3,118 to 6,490 s each on 4 vCPUs (AMD EPYC).", "r²SCAN relaxation in VASP, 128 runs (164 atoms): 824 to 10,440 s each on 16 vCPUs (AMD EPYC, Intel Xeon).", "HSE06 single point in VASP, 4 runs (164 atoms): 1,146 to 2,116 s each on 16 vCPUs (AMD EPYC)."]}